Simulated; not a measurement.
{"formula": "C12H11ClN2O8", "space_group": "C2/c", "property": "relaxed structure and formation energy", "method": {"name": "r²SCAN+rVV10", "program": "dft", "known_error": "On molecular and organic crystals with hydrogen in our tests, none with a Hubbard U, it put 14 formation energies 0.1 eV per atom below their measured enthalpies, and made volumes 5% too small, on average. Its competing phases and elements may have used any of our builds. Put on one zero, their energies agreed within 0.13 meV per atom in nine of ten, but about one magnetic run in fifty ended in another state."}, "notes": ["The hull is built from a list of measured and predicted phases of these elements, in the same method. Most of those were relaxed by a learned potential and then loosely by DFT, which in a few left the potential's cell as it was.", "The formation energy leaves out zero-point energy, which matters with so much hydrogen, and in our tests those of compounds rich in N–H bonds lay 0.06 to 0.19 eV per atom below their measured enthalpies.", "The cohesive energy is relative to free atoms, and not to free molecules.", "An organic compound can lie far above the hull and still keep, since its bonds change only over high barriers.", "The groups are judged by their atoms' distances, and leave out bonds to metals.", "A label such as C1 counts that element's sites, in the structure's order.", "The formation energy is relative to graphite, H₂ molecules, O₂ molecules, N₂ molecules and Cl₂ molecules.", "Our list of phases has no other structure of this formula, so none was compared.", "In a crystal of molecules, the gap in r²SCAN+rVV10 was typically 35 to 45% narrower than by G₀W₀ in our tests."], "structure": {"cell": {"a": 11.444, "b": 9.47, "c": 13.578, "beta": 114.47}, "sites": [["C", "8f", 0.0998, 0.1965, 0.588], ["C", "8f", 0.1106, 0.2268, 0.6909], ["C", "8f", 0.1204, 0.3039, 0.5275], ["C", "8f", 0.151, 0.4393, 0.5706], ["C", "8f", 0.1573, 0.4647, 0.6729], ["C", "8f", 0.1779, 0.4466, 0.0066], ["H", "4c", 0.25, 0.25, 0], ["H", "8f", 0.0768, 0.0903, 0.5568], ["H", "8f", 0.0995, 0.1493, 0.7448], ["H", "8f", 0.1136, 0.2843, 0.4467], ["H", "8f", 0.1476, 0.3831, 0.808], ["H", "8f", 0.1747, 0.4323, 0.2105], ["O", "8f", 0.0504, 0.0493, 0.3456], ["O", "8f", 0.1017, 0.2266, 0.2469], ["O", "8f", 0.1544, 0.4721, 0.9106], ["O", "8f", 0.2235, 0.331, 0.0566], ["N", "8f", 0.1378, 0.3588, 0.7293], ["Cl", "4e", 0, 0.1389, 0.25]], "relaxed_in": "r²SCAN+rVV10", "before_relaxation": {"source": "a measured one from the Crystallography Open Database", "space_group": "C2/c", "cell": {"a": 11.824, "b": 9.621, "c": 13.669, "beta": 111.99}, "sites": [["C", "8f", 0.1003, 0.2055, 0.5902], ["C", "8f", 0.1133, 0.2338, 0.6922], ["C", "8f", 0.1198, 0.3105, 0.5295], ["C", "8f", 0.1514, 0.4424, 0.5713], ["C", "8f", 0.16, 0.4668, 0.6732], ["C", "8f", 0.1779, 0.4444, 0.0072], ["H", "4c", 0.25, 0.25, 0], ["H", "8f", 0.073, 0.111, 0.564], ["H", "8f", 0.104, 0.16, 0.739], ["H", "8f", 0.11, 0.292, 0.459], ["H", "8f", 0.152, 0.386, 0.794], ["H", "8f", 0.178, 0.45, 0.205], ["O", "8f", 0.0416, 0.0541, 0.3395], ["O", "8f", 0.097, 0.227, 0.2554], ["O", "8f", 0.1524, 0.4658, 0.9132], ["O", "8f", 0.2248, 0.3343, 0.0566], ["N", "8f", 0.1418, 0.3632, 0.7298], ["Cl", "4e", 0, 0.1409, 0.25]]}}, "values": {"formation_energy_eV_per_atom": -0.318, "energy_above_hull_meV_per_atom": 428, "cohesive_energy_eV_per_atom": 4.79, "band_gap_eV": 3.47, "gap_is_direct": false, "least_direct_gap_eV": 3.49, "density_g_per_cm3": 1.72, "volume_Å3_per_atom": 9.85, "magnetic_order": "none", "covalent_groups_of_non_metals_per_formula_unit": {"C6H5NO2": 1, "C6H6NO2": 1, "ClO4": 1}, "dimensions_of_bonding": 0, "is_polar": false, "nearest_neighbours_Å": {"H–N": 1.05, "C–H": 1.08, "H–O": 1.21, "C–O": 1.24, "C–C": 1.38, "O–Cl": 1.45}, "neighbours": {"C1 and C3": "1 H at 1.08 Å and 2 C at 1.38 to 1.39 Å (C–C–C 119 to 120°)", "C2 and C5": "1 H at 1.08 Å, 1 N at 1.34 Å and 1 C at 1.38 Å (N–C–C 120°)", "C4": "3 C (1 at 1.38, 1 at 1.39 and 1 at 1.50 Å)", "C6": "2 O at 1.24 and 1.28 Å (126° apart) and 1 C at 1.50 Å", "H1": "2 O at 1.21 Å (180° apart)", "H2, H3, H4 and H6": "1 C at 1.08 Å", "H5": "1 N at 1.05 Å, facing 1 O at 1.60 Å (N–H···O 161°)", "O1 and O2": "1 Cl at 1.45 to 1.46 Å", "O3": "1 C at 1.24 Å", "O4": "1 H at 1.21 Å and 1 C at 1.28 Å", "N": "1 H at 1.05 Å and 2 C at 1.34 Å (C–N–C 123°)", "Cl": "4 O (2 at 1.45 and 2 at 1.46 Å)"}, "lowest_mixture_of_other_formulas": [{"formula": "NH4HCO3", "space_group": "Pccn", "share_of_atoms": 0.294, "formation_energy_eV_per_atom": -0.965, "structure_is_from": "the Materials Project"}, {"formula": "C", "share_of_atoms": 0.265}, {"formula": "CO2", "space_group": "Pa-3", "share_of_atoms": 0.176, "formation_energy_eV_per_atom": -1.384, "structure_is_from": "the Materials Project"}, {"formula": "NH4Cl", "space_group": "P-43m", "share_of_atoms": 0.176, "formation_energy_eV_per_atom": -0.706, "structure_is_from": "the Materials Project"}, {"formula": "H2O", "space_group": "R-3", "share_of_atoms": 0.088, "formation_energy_eV_per_atom": -1.067, "structure_is_from": "the Materials Project"}], "energy_above_that_mixture_meV_per_atom": 428}, "measured": ["Measured at an unlisted temperature: a = 11.824 Å, b = 9.621 Å, c = 13.669 Å and β = 111.99° (Acta Crystallographica E, 2005; COD 2206554). The relaxed volume is 7.1% smaller. In the measured cell, the relaxed fractional coordinates put every atom but H within 0.15 Å of its measured place, and every H within 0.24 Å. A measured place of H is often rough, above all where it was found with X-rays, which hardly see H and put it too near the atom that it is bonded to. One Cl atom's 4 nearest O in the measured crystal lie at a mean of 1.40 Å, and in the relaxed one the same atoms lie at a mean of 1.45 Å. Either the calculation or the measurement may be at fault, since published coordinates are often much less sure than the cell."], "notes_on_the_results": {"notes": ["DFT reaches this structure both by itself and after a learned potential has taken the relaxation's first steps. No distortion of lower symmetry was looked for, except any that an order of spins or orbitals brings, so the crystal may be unstable against one.", "Its volume ends 7% smaller than in the measured structure from which it began. The calculation leaves out thermal and zero-point expansion.", "The strongest bonds, judged by their lengths, form separate C₁₂H₁₁O₄N₂ and ClO₄ groups, and the shortest contact between those is H–O at 1.60 Å. That joins two of one kind of part, and not parts of different kinds. Between atoms other than H it is O–N at 2.62 Å.", "No moments survive from a start with parallel spins.", "The band gap is indirect, from Γ to the zone-boundary point k = (0.5, 0.5, −0.5). The least direct gap lies at the zone-boundary point k = (0.5, 0.5, −0.5). Here k is in the reciprocal axes of the conventional cell."]}, "run_times": {"relaxation_and_ground_state": ["The learned potential PET-MAD, first guess at the structure, which DFT may not use (68 atoms): 39 s on 4 vCPUs (AMD EPYC).", "r²SCAN+rVV10 single point, 2 runs (68 atoms, 16 k-points, spin-polarised): 11 to 15 s each on 16 vCPUs (AMD EPYC).", "r²SCAN+rVV10 relaxation, 3 runs (68 atoms): from 16 s (9 k-points, 12 steps) to 30 s (75 k-points, 2 steps) on 16 vCPUs, summing to 68 s.", "r²SCAN+rVV10 single point with band energies, 3 runs (68 atoms, 18 k-points): from 14 s (bands at 34 k-points) to 24 s (bands at 52 k-points) on 16 vCPUs (AMD EPYC), summing to 59 s.", "Together these used 43 vCPU-minutes."]}}